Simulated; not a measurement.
{"material": "amorphous B₄₅Zn₂₂Al₁₇Ca₁₆ oxide", "family": "silicate glasses and oxynitrides", "design": {"base": "B", "second": "Al", "second_percent": 17, "third": "Ca", "third_percent": 16, "fourth": "Zn", "fourth_percent": 22, "nitrogen": 0}, "nominal_atomic_percent": {"Al": 7.36, "B": 19.48, "Ca": 6.93, "O": 56.71, "Zn": 9.52}, "method": "One cell of this glass, which learned potentials quenched from the melt and DFT then relaxed. One cell's values scatter about the glass's. Springs kept the hot anions from pairing. So fast a quench leaves more disorder than a real glass has, and the composition may really crystallise or unmix. VASP then calculated the cells in r²SCAN+rVV10 at one k-point, without spin. A cell counts as relaxed if no force is over 0.15 eV/Å. A learned potential proposes how the ions follow a strain or a field, and directions in which it slides are pinned. That can leave one cell's modulus a fifth too high. The moduli are Voigt's averages, an upper bound. Neighbours are counted within 1.32 times the cation's usual distance to its three nearest anions, and their means are over the cations. The mean bond length averages each kind of bond's median. The formation energy is from the elements' crystals and molecules, whose runs had their own cutoff and k-meshes, with no correction. The electrons' responses are plain r²SCAN's. The spectrum is of independent electrons on a finer mesh, with the empty bands raised by HSE06's shift. Tauc's line is fitted where α is 30,000 to 200,000 per cm, and no gap is given where it ends well below the cells' lowest transitions. The index is at 633 nm, from ε∞ in a finite field, with that spectrum's dispersion.", "check_against_measurements": {"summary": "Against measurements on dense films and bulk glasses of oxides and oxynitrides, this method's mean error, and its root-mean-square error in a change, were: density 1% low and 5% (45 cases); Young's modulus 18% low and 21% (29 cases); index 1% high and 3% (34 cases); dielectric constant κ 3% low and 37% (76 cases); Tauc gap 13% low and 23% (31 cases, and 1 with no value). Over amorphous materials of all sorts, they were 1% high and 2% for 50 bond lengths, and 1% high and 13% for 53 coordination numbers. No formation energy or thermal conductivity was compared.", "properties": {"density": {"bar": "met", "least_change_taken_as_resolved": "12%"}, "Young's modulus": {"bar": "missed, with an error in a change of 21% (23% among films), against a bar of 11% and 64% for predicting no change", "least_change_taken_as_resolved": "26%"}, "refractive index": {"bar": "missed, with an error in a change of 4.1% among films, against a bar of 3.5% and 19% for predicting no change", "least_change_taken_as_resolved": "7%"}, "dielectric constant κ": {"bar": "missed, with an error in a change of 37% (45% among films), against a bar of 15% and 90% for predicting no change", "least_change_taken_as_resolved": "57%"}, "Tauc gap": {"bar": "missed, with an error in a change of 23%, against a bar of 9% and 39% for predicting no change", "least_change_taken_as_resolved": "26%"}, "mean bond length": {"bar": "missed, with an error in a change of 2.7% among films, against a bar of 2% and 22% for predicting no change", "least_change_taken_as_resolved": "4%"}, "mean coordination number": {"bar": "missed, with an error in a change of 13% (15% among films), against a bar of 10% and 69% for predicting no change", "least_change_taken_as_resolved": "17%"}}}, "atoms_in_the_cell": {"Al": 7, "B": 19, "Ca": 7, "O": 56, "Zn": 10}, "density_g_per_cm3": 2.965, "youngs_modulus_gpa": 59.57, "mean_coordination": 4.047, "mean_bond_length_angstrom": 1.857, "formation_energy_ev_per_atom": -2.613, "static_dielectric_constant": 6.968, "refractive_index": 1.619, "tauc_gap_ev": 4.875, "bulk_modulus_gpa": 40.561, "shear_modulus_gpa": 23.729, "electronic_dielectric_constant": 2.578, "hse06_gap_between_levels_at_gamma_ev": 4.325, "failures": [], "structure_from_the_learned_potential": {"cubic_cell_side_angstrom": 10.773, "positions_angstrom": {"Al": [[10.5, 9.813, 6.351], [2.497, 10.354, 7.259], [6.7, 1.798, 5.92], [8.901, 7.113, 5.536], [4.214, 3.106, 10.286], [2.059, 5.231, 9.64], [8.488, 1.761, 3.501]], "B": [[8.129, 5.832, 0.059], [9.969, 5.399, 3.515], [7.785, 9.801, 2.681], [4.927, 3.02, 7.408], [3.575, 6.184, 1.09], [9.793, 10.03, 9.038], [10.265, 5.079, 10.006], [5.566, 9.741, 10.731], [3.861, 5.263, 7.664], [3.499, 9.727, 1.159], [8.996, 2.174, 10.381], [9.465, 5.46, 7.689], [7.76, 4.307, 2.472], [5.919, 5.156, 0.874], [4.888, 9.009, 7.085], [2.636, 1.182, 0.744], [0.083, 0.529, 4.118], [4.271, 1.085, 5.864], [3.504, 6.513, 3.55]], "Ca": [[4.65, 7.533, 9.342], [2.687, 9.165, 4.475], [10.773, 0.011, 1.487], [0.184, 3.383, 1.779], [9.78, 2.14, 6.927], [6.255, 1.741, 1.304], [1.302, 5.372, 5.842]], "O": [[9.081, 4.701, 2.67], [6.827, 5.528, 10.429], [9.53, 6.692, 3.896], [9.402, 1.892, 0.863], [9.872, 6.059, 6.536], [3.791, 9.301, 7.876], [1.461, 1.85, 0.645], [2.979, 6.056, 2.293], [2.675, 6.759, 4.562], [2.664, 5.851, 8.053], [6.21, 0.111, 10.476], [4.856, 6.789, 3.585], [5.292, 3.909, 0.659], [0.628, 4.904, 10.685], [5.06, 5.881, 7.799], [3.152, 0.33, 5.736], [0.343, 4.832, 3.775], [9.841, 2.299, 9.309], [8.187, 2.179, 5.141], [2.003, 0.869, 8.33], [4.975, 6.276, 0.954], [6.236, 8.601, 0.3], [4.384, 1.721, 7.121], [2.461, 10.63, 1.15], [6.125, 3.337, 6.666], [2.931, 6.355, 10.679], [4.178, 9.608, 10.716], [7.483, 3.006, 2.674], [0.859, 10.36, 3.568], [2.753, 3.65, 9.606], [10.042, 10.635, 7.833], [3.893, 1.686, 0.529], [3.838, 9.062, 2.26], [5.305, 1.222, 4.999], [10.374, 5.575, 8.736], [8.566, 6.975, 0.608], [8.262, 4.822, 7.811], [9.091, 8.78, 6.018], [8.832, 9.424, 1.847], [10.247, 1.52, 3.287], [7.044, 8.704, 3.168], [0.764, 3.474, 6.82], [4.774, 8.954, 5.729], [6.036, 8.678, 7.774], [7.61, 2.364, 10.157], [3.824, 3.976, 7.146], [10.573, 10.241, 10.115], [10.455, 0.517, 5.412], [7.53, 0.339, 2.942], [6.869, 5.224, 2.005], [7.253, 6.584, 5.544], [9.03, 4.816, 10.562], [1.347, 9.251, 6.482], [5.336, 2.959, 8.88], [7.222, 0.72, 7.238], [8.666, 9.237, 9.071]], "Zn": [[8.461, 7.424, 2.477], [2.199, 2.694, 7.693], [8.163, 8.825, 0.035], [5.887, 7.711, 4.922], [6.539, 1.162, 8.915], [5.454, 7.941, 2.098], [0.666, 1.222, 9.608], [7.694, 9.554, 7.34], [7.149, 3.972, 9.19], [6.596, 5.244, 6.696]]}}, "structure_relaxed_by_dft": {"cubic_cell_side_angstrom": 10.76, "positions_angstrom": {"Al": [[10.486, 9.813, 6.346], [2.486, 10.337, 7.259], [6.696, 1.792, 5.898], [8.902, 7.111, 5.529], [4.206, 3.102, 10.265], [2.03, 5.219, 9.614], [8.477, 1.768, 3.486]], "B": [[8.109, 5.832, 0.059], [9.971, 5.385, 3.528], [7.773, 9.792, 2.693], [4.924, 3.012, 7.393], [3.553, 6.169, 1.083], [9.77, 10.028, 9.021], [10.246, 5.038, 10.01], [5.567, 9.72, 10.717], [3.855, 5.256, 7.639], [3.501, 9.712, 1.174], [8.982, 2.187, 10.379], [9.471, 5.44, 7.681], [7.747, 4.308, 2.472], [5.906, 5.162, 0.857], [4.884, 8.999, 7.076], [2.628, 1.176, 0.744], [0.081, 0.519, 4.115], [4.262, 1.075, 5.853], [3.497, 6.493, 3.552]], "Ca": [[4.635, 7.521, 9.322], [2.675, 9.153, 4.471], [10.754, 0.013, 1.488], [0.206, 3.376, 1.812], [9.756, 2.153, 6.922], [6.237, 1.745, 1.303], [1.31, 5.367, 5.848]], "O": [[9.072, 4.685, 2.693], [6.805, 5.541, 10.398], [9.545, 6.691, 3.898], [9.387, 1.908, 0.879], [9.873, 6.063, 6.534], [3.782, 9.287, 7.868], [1.454, 1.848, 0.649], [2.961, 6.04, 2.291], [2.664, 6.749, 4.563], [2.654, 5.841, 8.03], [6.216, 0.105, 10.469], [4.853, 6.754, 3.588], [5.279, 3.909, 0.653], [0.622, 4.864, 10.695], [5.055, 5.873, 7.782], [3.132, 0.33, 5.729], [0.358, 4.815, 3.789], [9.827, 2.327, 9.304], [8.183, 2.186, 5.128], [2.005, 0.869, 8.33], [4.954, 6.275, 0.943], [6.236, 8.578, 0.301], [4.383, 1.708, 7.114], [2.458, 10.613, 1.168], [6.126, 3.33, 6.648], [2.908, 6.337, 10.655], [4.174, 9.596, 10.708], [7.46, 3.007, 2.672], [0.83, 10.309, 3.563], [2.746, 3.644, 9.575], [10.023, 10.644, 7.82], [3.886, 1.682, 0.522], [3.861, 9.055, 2.276], [5.295, 1.217, 4.982], [10.38, 5.538, 8.736], [8.569, 6.975, 0.599], [8.263, 4.806, 7.795], [9.08, 8.785, 5.989], [8.824, 9.419, 1.853], [10.236, 1.512, 3.279], [7.045, 8.681, 3.176], [0.753, 3.474, 6.817], [4.776, 8.953, 5.716], [6.029, 8.666, 7.773], [7.594, 2.359, 10.145], [3.818, 3.966, 7.117], [10.531, 10.25, 10.111], [10.463, 0.537, 5.418], [7.516, 0.343, 2.95], [6.878, 5.234, 1.979], [7.258, 6.577, 5.524], [9.002, 4.805, 10.556], [1.338, 9.232, 6.487], [5.33, 2.961, 8.862], [7.208, 0.715, 7.218], [8.65, 9.22, 9.041]], "Zn": [[8.512, 7.432, 2.464], [2.198, 2.696, 7.684], [8.16, 8.832, 0.03], [5.886, 7.708, 4.911], [6.526, 1.153, 8.902], [5.469, 7.908, 2.1], [0.659, 1.247, 9.595], [7.677, 9.54, 7.309], [7.138, 3.97, 9.174], [6.593, 5.237, 6.672]]}}, "run_times": ["melt and quench on the learned potential PET-MAD-S 1.6 (with VASP's single points, to correct its pressure), 6 runs (97 to 102 atoms): 5,759 to 9,023 s each on 4 vCPUs (AMD EPYC).", "r²SCAN+rVV10 relaxation in VASP, 6 runs (97 to 102 atoms): 455 to 2,091 s each on 16 vCPUs (AMD EPYC, Intel Xeon).", "r²SCAN response to a field in VASP, 4 runs (97 to 102 atoms): 1,393 to 2,448 s each on 16 vCPUs (AMD EPYC, Intel Xeon).", "r²SCAN+rVV10 force constants in VASP, 4 runs (97 to 102 atoms): 1,008 to 1,503 s each on 16 vCPUs (AMD EPYC, Intel Xeon).", "r²SCAN+rVV10 elastic constants in VASP, 6 runs (97 to 102 atoms): 1,540 to 2,767 s each on 16 vCPUs (AMD EPYC, Intel Xeon).", "HSE06 levels in VASP, 4 runs (97 to 102 atoms): 170 to 220 s each on 16 vCPUs (AMD EPYC).", "r²SCAN optical spectrum in VASP, 4 runs (97 to 102 atoms): 462 to 792 s each on 16 vCPUs (AMD EPYC)."]}